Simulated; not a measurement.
{"formula": "C16H11AgN4O3", "space_group": "P-1", "property": "Bader charges", "method": {"name": "r²SCAN+rVV10, with Bader's analysis of the density", "program": "our DFT code", "known_error": "In our tests on over 100 crystals, our DFT code's and VASP's mean charges of an element differed by 0.01 e in the median, and by about 0.3 e at most, in perchlorates, where our DFT code's match a calculation with all the electrons."}, "notes": ["Sites are numbered by element in the order of the structure's list, and are given only where an element's atoms differ by 0.05 e or more.", "A Bader charge is not an oxidation state: in a salt it's usually smaller, and in an alloy it also counts how the atoms share the space.", "Our own script averages the atoms' charges, and gives any maximum of the density on a bond between two like atoms of a non-metal or metalloid to those atoms.", "The remaining notes are on the crystal's structure and ground state.", "r²SCAN+rVV10 puts Cu's and Ag's filled d levels too high, so such a compound's gap is typically 0.6 to 1.1 eV too narrow, and can close."], "values": {"mean_charges_e": {"Ag": 0.66, "C": 0.18, "O": -0.59, "N": -0.76, "H": 0.11}, "charges_of_unlike_sites_e": {"C1": 0.52, "C2": 0.55, "C3": -0.01, "C4": -0.03, "C5": 0.1, "C6": -0.12, "C7": 0.96, "C8": -0.07, "C9": 0.07, "C10": 0.52, "C11": -0.07, "C12": 0.54, "C13": 0.0, "C14": -0.13, "C15": -0.02, "C16": 0.1, "N1": -1.29, "N2": 0.87, "N3": -1.34, "N4": -1.29, "H1": 0.09, "H2": 0.14, "H3": 0.11, "H4": 0.12, "H5": 0.1, "H6": 0.11, "H7": 0.1, "H8": 0.12, "H9": 0.1, "H10": 0.1, "H11": 0.15}, "mean_basin_volumes_Å3": {"Ag": 20.9, "C": 10.8, "O": 16.1, "N": 13.3, "H": 6.1}}, "structure": {"cell": {"a": 7.199, "b": 7.305, "c": 14.756, "alpha": 76.96, "beta": 90.22, "gamma": 80.22}, "sites": [["Ag", "2i", 0.1475, 0.1024, 0.0514], ["C", "2i", -0.0051, 0.083, 0.7601], ["C", "2i", 0.05, 0.7544, 0.7881], ["C", "2i", 0.0717, 0.0991, 0.6735], ["C", "2i", 0.1271, 0.7565, 0.7024], ["C", "2i", 0.139, 0.9331, 0.6426], ["C", "2i", 0.2162, 0.9411, 0.5545], ["C", "2i", 0.2768, 0.4504, 0.4846], ["C", "2i", 0.2841, 0.9391, 0.4791], ["C", "2i", 0.2923, 0.4268, 0.3903], ["C", "2i", 0.3459, 0.2497, 0.874], ["C", "2i", 0.3579, 0.934, 0.3961], ["C", "2i", 0.3793, 0.9212, 0.9089], ["C", "2i", 0.433, 0.2522, 0.7907], ["C", "2i", 0.4238, 0.9274, 0.3207], ["C", "2i", 0.4726, 0.9093, 0.8282], ["C", "2i", 0.4952, 0.0785, 0.7654], ["O", "2i", 0.1207, 0.7225, 0.0723], ["O", "2i", 0.2711, 0.4945, 0.1815], ["O", "2i", 0.263, 0.4596, 0.0388], ["N", "2i", 0.0164, 0.0861, 0.1832], ["N", "2i", 0.2194, 0.5576, 0.0974], ["N", "2i", 0.2637, 0.4696, 0.56], ["N", "2i", 0.3144, 0.0878, 0.9314], ["H", "2i", 0.0406, 0.6209, 0.8363], ["H", "2i", 0.0596, 0.7924, 0.2132], ["H", "2i", 0.0812, 0.2381, 0.6305], ["H", "2i", 0.1766, 0.6251, 0.6808], ["H", "2i", 0.1851, 0.3486, 0.3739], ["H", "2i", 0.2989, 0.38, 0.8971], ["H", "2i", 0.4314, 0.3471, 0.3822], ["H", "2i", 0.3535, 0.7932, 0.9571], ["H", "2i", 0.2729, 0.5654, 0.3414], ["H", "2i", 0.4523, 0.3859, 0.7459], ["H", "2i", 0.4727, 0.2289, 0.1856]], "relaxed_in": "r²SCAN+rVV10", "starting_structure": "a measured one from the Crystallography Open Database"}, "ground_state": {"method": "r²SCAN+rVV10", "program": "our DFT code", "energy_above_hull_meV_per_atom": 468, "magnetic_order": "none"}, "notes_on_the_results": {"notes": ["The basins leave out 3% of the cell, where the density is under 0.001 electrons per bohr³.", "The remaining notes are on the crystal's structure and ground state.", "Its volume ends 9% smaller than in the measured structure from which it began. The calculation leaves out thermal and zero-point expansion."]}, "run_times": {"this_property": ["Our DFT code, r²SCAN+rVV10 single point with Bader charges (70 atoms, 60 k-points): 55 s on 16 vCPUs (AMD EPYC)."]}}